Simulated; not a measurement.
{"formula": "Rh4Ir3Zn", "space_group": "C2/m", "property": "relaxed structure and formation energy", "method": {"name": "r²SCAN", "program": "dft", "known_error": "On alloys and other crystals with few anions or none in our tests, it missed measured formation enthalpies by 0.05 eV per atom and volumes by 1.5% on average. Its competing phases and elements may have used any of our builds. Put on one zero, their energies agreed within 0.13 meV per atom in nine of ten, but about one magnetic run in fifty ended in another state."}, "notes": ["A learned potential took the relaxation's first steps, and DFT finished it. No distortion of lower symmetry was looked for, except any that an order of spins or orbitals brings, so the crystal may be unstable against one.", "The values with spin–orbit coupling rest on a further run, with no atom moved. All the others leave it out.", "The hull is built from a list of measured and predicted phases of these elements, in the same method. Most of those were relaxed by a learned potential and then loosely by DFT, which in a few left the potential's cell as it was.", "In our tests the cohesive energies of 22 transition metals missed by 0.4 eV per atom on average, and a compound carries its elements' errors in proportion.", "The states at the Fermi level are averaged over about 0.1 eV.", "A label such as Rh1 counts that element's sites, in the structure's order.", "The formation energy is relative to fcc Rh, fcc Ir and hcp Zn.", "Our list of phases has no other structure of this formula, so none was compared."], "structure": {"cell": {"a": 8.501, "b": 3.816, "c": 7.671, "beta": 117.1}, "sites": [["Rh", "4i", 0.2438, 0, 0.869], ["Rh", "4i", 0.2537, 0, 0.3785], ["Ir", "2a", 0, 0, 0], ["Ir", "4i", 0.4976, 0, 0.7569], ["Zn", "2c", 0, 0, 0.5]], "relaxed_in": "r²SCAN", "before_relaxation": {"source": "a calculated one from the Alexandria database", "space_group": "C2/m", "cell": {"a": 8.582, "b": 3.852, "c": 7.749, "beta": 117.09}, "sites": [["Rh", "4i", 0.2439, 0, 0.8693], ["Rh", "4i", 0.2538, 0, 0.3784], ["Ir", "2a", 0, 0, 0], ["Ir", "4i", 0.4977, 0, 0.7576], ["Zn", "2c", 0, 0, 0.5]]}}, "values": {"formation_energy_eV_per_atom": -0.103, "energy_above_hull_meV_per_atom": 26, "cohesive_energy_eV_per_atom": 5.68, "band_gap_eV": 0.0, "states_at_fermi_level_per_eV_per_atom": 0.73, "unenhanced_sommerfeld_coefficient_mJ_per_K2_per_mol_of_atoms": 1.73, "density_g_per_cm3": 15.8, "volume_Å3_per_atom": 13.84, "magnetic_order": "none", "formation_energy_with_spin_orbit_eV_per_atom": -0.111, "band_gap_with_spin_orbit_eV": 0.0, "states_at_fermi_level_with_spin_orbit_per_eV_per_atom": 0.78, "dimensions_of_bonding": 3, "is_polar": false, "nearest_neighbours_Å": {"Rh–Zn": 2.64, "Ir–Ir": 2.66, "Rh–Ir": 2.66}, "neighbours": {"Rh1": "1 Zn at 2.64 Å, 7 Ir at 2.66 to 2.72 Å and 4 Rh (2 at 2.70 and 2 at 2.74 Å) [cuboctahedron]", "Rh2": "3 Zn (2 at 2.67 and 1 at 2.71 Å), 4 Rh (2 at 2.69 and 2 at 2.70 Å) and 5 Ir (3 at 2.69, 1 at 2.72 and 1 at 2.75 Å) [cuboctahedron]", "Ir1": "4 Ir at 2.66 Å and 8 Rh (2 at 2.68 and 6 at 2.72 Å) [cuboctahedron]", "Ir2": "8 Rh at 2.66 to 2.75 Å, 2 Ir at 2.66 Å and 2 Zn at 2.75 Å [cuboctahedron]", "Zn": "8 Rh (2 at 2.64, 4 at 2.67 and 2 at 2.71 Å) and 4 Ir at 2.75 Å [cuboctahedron]"}, "shortest_distances_of_other_pairs_Å": {"Zn–Zn": 3.82}, "lowest_mixture_of_other_formulas": [{"formula": "Rh4Ir5", "space_group": "I4/mmm", "share_of_atoms": 0.562, "formation_energy_eV_per_atom": -0.028, "structure_is_from": "OQMD"}, {"formula": "RhZn", "space_group": "Pm-3m", "share_of_atoms": 0.25, "formation_energy_eV_per_atom": -0.436, "structure_is_from": "the Materials Project"}, {"formula": "Rh2Ir", "space_group": "Immm", "share_of_atoms": 0.188, "formation_energy_eV_per_atom": -0.025, "structure_is_from": "Alexandria"}], "energy_above_that_mixture_meV_per_atom": 26}, "notes_on_the_results": {"notes": ["No lower state came from starting with parallel or opposed spins."]}, "run_times": {"relaxation_and_ground_state": ["The learned potential PET-MAD, first guess at the structure, which DFT may not use (8 atoms): 15 s on 4 vCPUs (AMD EPYC).", "r²SCAN single point, 10 runs (8 atoms): from 10 s (288 k-points, light settings) to 26 s (288 k-points, spin-polarised, light settings) on 4 vCPUs (AMD EPYC), summing to 2.6 min.", "r²SCAN single point, 5 runs: from 11 s (8 atoms, 882 k-points) to 19 s (16 atoms, 144 k-points, spin-polarised, light settings) on 16 vCPUs (AMD EPYC), summing to 77 s.", "r²SCAN relaxation, 2 runs (8 atoms): 11 s (400 k-points, 4 steps) and 11 s (882 k-points, 3 steps) on 16 vCPUs (AMD EPYC).", "r²SCAN single point with band energies (8 atoms, 400 k-points, bands at 546 k-points): 15 s on 16 vCPUs (AMD EPYC).", "r²SCAN single point with density of states (8 atoms, 192 k-points, 1,536-point k-mesh for the density of states): 11 s on 16 vCPUs (AMD EPYC).", "r²SCAN+SOC single point with density of states (8 atoms, 192 k-points, 1,536-point k-mesh for the density of states): 34 s on 16 vCPUs (AMD EPYC).", "Together these used 54 vCPU-minutes."]}}